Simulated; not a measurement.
{"formula": "Ca2Ni6SiB", "space_group": "R-3m", "property": "electric field gradients and quadrupole couplings", "method": {"name": "r²SCAN", "program": "our DFT code", "known_error": "In our tests on 74 crystals, 83 quadrupole couplings of various elements lay typically 10% from the measured ones, and within 25% four times in five, though small ones can be far off."}, "notes": ["The gradients are for atoms at rest. Vzz is the tensor's principal value of largest size. A coupling is the size of eQVzz/h, for the isotope's tabulated quadrupole moment Q (Stone, IAEA, INDC(NDS)-0833, 2021).", "The gradient at Ni is less sure than the known error says. In our repeats of gradients over 0.3 × 10²¹ V/m² that passed our other checks, our DFT code's and VASP's sizes differed by over a quarter at 17 of 48 sites of Ni and 12 of 44 of Ir, against 4% of all others."], "caution": "Some of these results are doubtful; see the notes after them.", "structure": {"cell": {"a": 5.429, "c": 16.41}, "sites": [["Ca", "6c", 0, 0, 0.2833], ["Ni", "18h", 0.1484, 0.8516, 0.1123], ["Si", "3a", 0, 0, 0], ["B", "3b", 0, 0, 0.5]], "relaxed_in": "r²SCAN", "starting_structure": "a calculated one from the Alexandria database"}, "values": {"sites": {"Ca": {"Vzz_1e21_V_per_m2": -0.19, "asymmetry": 0.0, "isotope": "43Ca", "quadrupole_coupling_size_MHz": 0.189, "highest_NQR_line_MHz": 0.04}, "Ni": {"Vzz_1e21_V_per_m2": -1.67, "asymmetry": 0.19, "isotope": "61Ni", "quadrupole_coupling_size_MHz": 6.53, "highest_NQR_line_MHz": 3.29}, "Si": {"Vzz_1e21_V_per_m2": -5.45, "asymmetry": 0.0}, "B": {"Vzz_1e21_V_per_m2": 0.44, "asymmetry": 0.0, "Vzz_axis": "along c", "isotope": "11B", "quadrupole_coupling_size_MHz": 0.434, "highest_NQR_line_MHz": 0.217}}}, "ground_state": {"method": "r²SCAN", "program": "our DFT code", "energy_above_hull_meV_per_atom": 51, "magnetic_order": "none"}, "notes_on_the_results": {"notes": ["By Löwdin's projections, B's p orbital along the axis of Vzz holds 1.01 electrons, and the two across it 1.02 each on average. These counts move charge from anions to cations, so they compare only between sites with like neighbours, and to about 0.03 electron. In our tests an imbalance of under 0.2 electron followed the gradient poorly.", "At Ca, Ni and Si, a coarser mesh of k-points may change the gradient by up to a quarter, or by 0.04 × 10²¹ V/m² where it is small."]}, "run_times": {"this_property": ["Our DFT code, r²SCAN single point with electric field gradients, 2 runs (10 atoms): 8 s (1,600 k-points) and 16 s (2,700 k-points) on 16 vCPUs (AMD EPYC).", "Our DFT code, r²SCAN single point (10 atoms, 675 k-points): 25 s on 4 vCPUs (AMD EPYC).", "Together these used 8.1 vCPU-minutes."]}}